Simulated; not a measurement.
{"formula": "TiVRuSn", "space_group": "F-43m", "property": "optical response and colour of a metal", "method": {"name": "r²SCAN", "program": "dft", "known_error": "In our tests on 21 metals, its reflectance near 633 nm missed the measured one by 4 percentage points in the median, but by 19 to 28 in copper, TiN and AuAl₂, and in an earlier test by 38 in VN."}, "notes": ["The spectrum is that of independent particles, without local fields or spin–orbit coupling. The free electrons' damping isn't calculated, but taken as 0.1 eV. The transitions between bands are smeared by 0.1 eV, and their lifetimes, which would smooth peaks and dips, are left out.", "A reflectance is a flat surface's at normal incidence, and the colour is that of its mirror reflection in daylight. They and ε are means over polarisations. The film is free-standing and has that mean ε, and the sunlight is AM1.5G. The sphere is far smaller than the wavelength, and a value for a range is a mean over photon energy.", "These are the figures of the magnetic order that is given, and can change much with that order. The plasma energy and colour can be far off if the moments are false.", "The remaining notes are on the crystal's structure and ground state.", "r²SCAN can give a metal moments that are too large, or that the real one lacks, and can choose the wrong order."], "caution": "Some of these results are doubtful; see the notes after them.", "structure": {"cell": {"a": 6.338}, "sites": [["Ti", "4a", 0, 0, 0], ["V", "4c", 0.25, 0.25, 0.25], ["Ru", "4d", 0.75, 0.75, 0.75], ["Sn", "4b", 0.5, 0.5, 0.5]], "relaxed_in": "r²SCAN", "starting_structure": "a calculated one from the Alexandria database"}, "values": {"unscreened_plasma_energy_of_free_electrons_eV": null, "lowest_plasmon_eV": null, "interband_onset_eV": 1.04, "reflectance_percent": {"450 nm": 59, "550 nm": 57, "633 nm": 54, "650 nm": 54}, "permittivity_at_633_nm": {"ε1": 32, "ε2": 23}, "interband_ε2": {"0.5 eV": 0.0, "0.75 eV": 0.01, "1 eV": 0.75, "1.25 eV": 2.0, "1.5 eV": 7.7, "2 eV": 23, "3 eV": 31, "5 eV": 11}, "colour_CIELAB": {"L*": 80, "a*": -3, "b*": -2, "C*": 4}, "sunlight_absorbed_by_an_opaque_piece_percent": 47, "daylight_through_a_10_nm_film_percent": 11, "absorption_of_a_small_sphere_in_water_um2_per_um3": {"400 to 700 nm": 5.7, "700 to 1350 nm": 0.58}, "mean_interband_ε2_from_800_to_2500_nm": 1.7}, "ground_state": {"method": "r²SCAN", "program": "dft", "energy_above_hull_meV_per_atom": 0, "magnetic_order": "ferromagnetic"}, "notes_on_the_results": {"notes": ["In this method it is a semimetal, whose few free carriers depend on how the Fermi level is smeared. Their plasma energy comes out about 0.5 eV, which is too rough to count as a value, and the plasmon gets none either.", "Up to 8 eV, the mean ε₂ of the transitions between bands has a local peak of 44 at 2.5 eV. It first reaches 1 at 1.04 eV.", "The absorption of a small sphere of it in water has no strong, clear peak between 0.5 and 5 eV, but rises to 49 μm² per μm³ by 5 eV. The sphere's plasmon needs ε₁ near −3.5 and a small ε₂.", "The remaining notes are on the crystal's structure and ground state.", "Spin–orbit coupling takes the ground state's density of states at the Fermi level from 0.04 to 0.07 per eV per atom."]}, "run_times": {"this_property": ["r²SCAN single point with independent-particle optics (4 atoms, 15×15×15 k-mesh, 64 bands, k·p interpolation between the k-points, spin-polarised): 87 s on 4 vCPUs (Intel Xeon)."]}}